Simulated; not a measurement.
{"formula": "BaMgPdSn2", "space_group": "I-4m2", "property": "Bader charges", "method": {"name": "r²SCAN, with Bader's analysis of the density", "program": "our DFT code", "known_error": "In our tests on over 100 crystals, our DFT code's and VASP's mean charges of an element differed by 0.01 e in the median, and by about 0.3 e at most, in perchlorates, where our DFT code's match a calculation with all the electrons."}, "notes": ["A Bader charge is not an oxidation state: in a salt it's usually smaller, and in an alloy it also counts how the atoms share the space.", "Our own script averages the atoms' charges, and gives any maximum of the density on a bond between two like atoms of a non-metal or metalloid to those atoms.", "Electrons between the atoms, as in an electride, count as an atom's unless the density has a maximum there.", "The values leave out spin–orbit coupling."], "values": {"mean_charges_e": {"Ba": 1.25, "Mg": 1.49, "Pd": -0.84, "Sn": -0.95}, "mean_basin_volumes_Å3": {"Ba": 28.0, "Mg": 7.5, "Pd": 26.9, "Sn": 35.4}}, "structure": {"cell": {"a": 4.725, "c": 11.927}, "sites": [["Ba", "2a", 0, 0, 0], ["Mg", "2c", 0, 0.5, 0.25], ["Pd", "2d", 0, 0.5, 0.75], ["Sn", "4e", 0, 0, 0.3767]], "relaxed_in": "r²SCAN", "starting_structure": "a calculated one from the Alexandria database"}, "ground_state": {"method": "r²SCAN", "program": "our DFT code", "energy_above_hull_meV_per_atom": 82, "magnetic_order": "none"}, "run_times": {"this_property": ["Our DFT code, r²SCAN single point with Bader charges (5 atoms, 864 k-points): 35 s on 4 vCPUs (Intel Xeon)."]}}